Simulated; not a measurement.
{"material": "amorphous W₅₄Pt₂₄Co₁₇B₅", "nominal_atomic_percent": {"B": 5.0, "Co": 17.0, "Pt": 24.0, "W": 54.0}, "how_its_cells_were_made": "The learned potential PET-OMat-S 1.0 cooled 6 melts of about 100 atoms (starting temperature 4500 K) at 120 K/ps, with its pressure corrected to DFT's, to 45% of their starting temperature, and then to 300 K in a few ps. VASP, in r²SCAN at one k-point, with collinear spin from a ferromagnetic start, then relaxed each glass's atoms and volume at 0 K. So fast a quench leaves more disorder than a real glass has, and the composition may really crystallise or unmix.", "cell": "Number 1 of 5. One cell's values scatter about the glass's.", "atoms_in_the_cell": {"B": 5, "Co": 17, "Pt": 24, "W": 54}, "structure": {"method": "A learned potential's quench, relaxed in r²SCAN by VASP.", "cubic_cell_side_angstrom": 11.367, "positions_angstrom": {"B": [[8.94, 0.85, 1.24], [6.63, 0.37, 8.63], [10.74, 6.04, 3.61], [3.34, 9.36, 0.91], [10.34, 8.91, 10.23]], "Co": [[11.06, 6.99, 10.93], [0.01, 4.56, 7.23], [1.3, 2.77, 6.04], [5.55, 7.28, 3.41], [4.83, 8.16, 0.38], [9.8, 0.89, 10.65], [8.25, 4.8, 0.97], [6.43, 5.06, 8.21], [0.15, 4.66, 4.93], [10.39, 5.41, 1.58], [1.61, 6.67, 4.36], [4.08, 5.28, 4.13], [4.9, 6.35, 7.0], [7.09, 0.16, 1.93], [10.5, 3.02, 8.72], [10.84, 9.04, 0.8], [9.97, 10.3, 8.63]], "Pt": [[3.19, 3.13, 10.81], [5.16, 10.64, 0.5], [5.6, 9.0, 5.69], [9.96, 6.32, 8.44], [0.56, 8.38, 8.9], [0.76, 1.93, 10.6], [9.44, 11.32, 5.99], [6.52, 4.76, 3.08], [2.12, 9.28, 4.47], [9.72, 8.48, 6.8], [2.37, 0.24, 8.66], [0.64, 7.16, 2.1], [7.78, 3.52, 5.19], [8.37, 3.11, 10.27], [4.52, 0.1, 4.85], [3.05, 7.13, 8.5], [6.92, 8.9, 2.04], [10.44, 4.65, 10.55], [8.43, 8.32, 9.62], [0.27, 2.28, 3.67], [2.52, 0.39, 3.14], [8.83, 7.43, 0.73], [8.64, 1.24, 8.3], [3.0, 9.33, 7.07]], "W": [[9.03, 1.25, 3.53], [4.85, 11.1, 7.48], [10.22, 2.83, 1.15], [3.76, 2.17, 6.97], [11.34, 11.01, 4.2], [8.05, 8.44, 4.85], [4.08, 4.5, 8.6], [4.14, 4.33, 1.77], [1.46, 9.63, 1.98], [6.32, 9.76, 9.62], [4.47, 9.53, 2.92], [6.24, 6.37, 0.94], [10.88, 8.27, 4.39], [1.64, 4.64, 3.06], [2.62, 0.12, 0.19], [3.71, 5.89, 11.02], [5.54, 7.05, 9.5], [0.39, 10.66, 10.4], [4.77, 1.76, 1.37], [7.11, 0.89, 10.79], [7.54, 10.04, 7.32], [6.82, 1.18, 6.24], [7.06, 10.84, 4.26], [6.02, 2.01, 3.74], [11.3, 0.93, 7.87], [9.57, 4.05, 3.44], [8.59, 4.17, 7.61], [6.69, 6.1, 5.33], [7.41, 2.62, 1.57], [1.98, 7.96, 11.17], [10.17, 2.6, 6.03], [8.76, 10.21, 0.11], [2.02, 0.54, 5.79], [11.26, 0.35, 1.55], [0.47, 9.99, 6.71], [3.48, 2.77, 4.12], [9.39, 9.89, 2.77], [3.67, 7.4, 5.27], [9.54, 5.94, 5.74], [5.81, 3.87, 10.77], [7.85, 5.75, 10.1], [2.56, 4.93, 6.31], [1.16, 5.61, 9.18], [7.26, 7.37, 7.51], [8.54, 6.63, 3.1], [3.28, 7.09, 2.22], [1.96, 2.43, 1.62], [0.74, 6.96, 6.59], [5.24, 3.93, 5.95], [3.64, 9.49, 9.72], [4.67, 1.14, 9.79], [1.38, 5.03, 0.49], [6.26, 2.61, 8.41], [1.77, 3.13, 8.49]]}}, "density": {"method": "The volume that VASP's r²SCAN gave after the learned potential's quench.", "known_error": "Against 31 measured amorphous metals it was 3% high on average, and its root-mean-square error in a change was 9%.", "g_per_cm3": 17.7}}